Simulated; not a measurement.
{"series": "infrared bands: dissociative adsorption, as the site's atoms change (reaction: Ge₂H₆(g) → GeH₃* + GeH₃*; crystal: Si; face: (110); cover of the other sites: H; site: two bonded surface atoms)", "what_changes": "the site's atoms", "about": "These values are gathered from the members' own records, and the series may have further members that aren't given here. A pair of members is compared in the methods that have both. The methods disagree on it if two put it in opposite orders, each by more than any stated margin, and it's otherwise too close to tell if one is within that margin. Signs are counted likewise. A percentage is null where the mean size is within the margin. Agreement between methods doesn't show that they're right.", "quantities": [{"quantity": "the harmonic wavenumber of the mean M–H stretch of MH₃, after the step, in cm⁻¹", "methods_and_checks": ["Plane-wave PAW DFT on slabs in VASP 6.6.1, with each method's force constants at its own minimum, for the atoms around the named group alone. In the quantity's name, M stands for an added group's central atom, A for one of the face's own atoms other than C, N, O or a chalcogen, and Hal for a halogen. A mean is over r²SCAN+rVV10's modes of that motion, by our code's assignment, whatever their phase or intensity, so neither it nor a highest mode need be where a member's band peaks. The other methods' modes are matched to those. Anharmonicity, which these values lack, lowers a stretch of H by about 4%, or more if it's hydrogen-bonded. Against 31 measured bands of groups on semiconductors, r²SCAN+rVV10's wavenumbers (with anharmonicity for stretches of H, and otherwise harmonic) are a median 0.6% off, or 12 cm⁻¹, with 12 too high. 30 are within 6%, and the worst is 7% off. Of 23 differences of 20 cm⁻¹ or more between like bands, 23 have the right sign, and their median error is 30%. That passed our marks, which were a median of 2.5%, nine in ten within 6%, four signs in five, and differences to 50%."], "members": [{"member": "at two bonded surface atoms (bare Ge and bare Ge)", "note": "Here it's the mean Ge–H stretch of GeH₃ on Ge.", "r²SCAN+rVV10": 2136.0, "rev-vdW-DF2": 2055.0, "PBEsol": 2072.0}, {"member": "at two bonded surface atoms (bare Si and bare Ge)", "note": "Here it mixes the Ge–H stretch of GeH₃ on Ge (51%) and the Ge–H stretch of GeH₃ on Si (49%).", "r²SCAN+rVV10": 2135.0, "rev-vdW-DF2": 2057.0, "PBEsol": 2072.0}], "agreement": {"margin": 10.0, "all methods": {"on_each_member's_sign": {"agree": 2, "disagree": 0}, "on_each_pair's_order": {"agree": 0, "disagree": 0, "too_close_to_tell": 1}}, "rev-vdW-DF2 against r²SCAN+rVV10": {"on_each_member's_sign": {"agree": 2, "disagree": 0}, "on_each_pair's_order": {"agree": 0, "disagree": 0, "too_close_to_tell": 1}, "mean_difference": -79.5, "mean_absolute_difference_as_percent_of_the_mean_size": 3.7, "mean_absolute_difference_in_changes_between_members_as_percent_of_their_mean_size": null}, "PBEsol against r²SCAN+rVV10": {"on_each_member's_sign": {"agree": 2, "disagree": 0}, "on_each_pair's_order": {"agree": 0, "disagree": 0, "too_close_to_tell": 1}, "mean_difference": -63.5, "mean_absolute_difference_as_percent_of_the_mean_size": 3.0, "mean_absolute_difference_in_changes_between_members_as_percent_of_their_mean_size": null}}}, {"quantity": "the harmonic wavenumber of the mean umbrella of MH₃, after the step, in cm⁻¹", "methods_and_checks": ["Plane-wave PAW DFT on slabs in VASP 6.6.1, with each method's force constants at its own minimum, for the atoms around the named group alone. In the quantity's name, M stands for an added group's central atom, A for one of the face's own atoms other than C, N, O or a chalcogen, and Hal for a halogen. A mean is over r²SCAN+rVV10's modes of that motion, by our code's assignment, whatever their phase or intensity, so neither it nor a highest mode need be where a member's band peaks. The other methods' modes are matched to those. Anharmonicity, which these values lack, lowers a stretch of H by about 4%, or more if it's hydrogen-bonded. Against 31 measured bands of groups on semiconductors, r²SCAN+rVV10's wavenumbers (with anharmonicity for stretches of H, and otherwise harmonic) are a median 0.6% off, or 12 cm⁻¹, with 12 too high. 30 are within 6%, and the worst is 7% off. Of 23 differences of 20 cm⁻¹ or more between like bands, 23 have the right sign, and their median error is 30%. That passed our marks, which were a median of 2.5%, nine in ten within 6%, four signs in five, and differences to 50%."], "members": [{"member": "at two bonded surface atoms (bare Ge and bare Ge)", "note": "Here it's the mean umbrella of GeH₃ on Ge.", "r²SCAN+rVV10": 777.0, "rev-vdW-DF2": 748.0, "PBEsol": 732.0}, {"member": "at two bonded surface atoms (bare Si and bare Ge)", "note": "Here it mixes the umbrella of GeH₃ on Ge (50%) and the umbrella of GeH₃ on Si (50%).", "r²SCAN+rVV10": 780.0, "rev-vdW-DF2": 752.0, "PBEsol": 735.0}], "agreement": {"margin": 10.0, "all methods": {"on_each_member's_sign": {"agree": 2, "disagree": 0}, "on_each_pair's_order": {"agree": 0, "disagree": 0, "too_close_to_tell": 1}}, "rev-vdW-DF2 against r²SCAN+rVV10": {"on_each_member's_sign": {"agree": 2, "disagree": 0}, "on_each_pair's_order": {"agree": 0, "disagree": 0, "too_close_to_tell": 1}, "mean_difference": -28.5, "mean_absolute_difference_as_percent_of_the_mean_size": 3.7, "mean_absolute_difference_in_changes_between_members_as_percent_of_their_mean_size": null}, "PBEsol against r²SCAN+rVV10": {"on_each_member's_sign": {"agree": 2, "disagree": 0}, "on_each_pair's_order": {"agree": 0, "disagree": 0, "too_close_to_tell": 1}, "mean_difference": -45.0, "mean_absolute_difference_as_percent_of_the_mean_size": 5.8, "mean_absolute_difference_in_changes_between_members_as_percent_of_their_mean_size": null}}}]}